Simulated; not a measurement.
{"capacitor": "A film of polar (Pca2₁) ZrO₂ (001), 8 cation planes thick, at the polar bulk's lattice, between C-ended TaC(111) electrodes", "model": "It's a periodic stack at 0 K, which starts as one domain with abrupt, coherent interfaces, though the search may move their outermost anions. One slab of the electrode joins the film's top to the next image's bottom, which shorts the capacitor. The cell's area is 80.0 Å², each plane has 6 of the film's cations, and the electrodes are strained onto it. Unless a change is named, the film starts stoichiometric, with each face ending in half of a plane of O, one for each outermost cation. Polarisation is counted from the cubic fluorite's, with every O kept between its two planes of cations.", "method": "Plane-wave PAW DFT in VASP 6.6.1 at 520 eV, with 2 irreducible k-points, Gaussian smearing of 0.15 eV and no spin. For each face the learned potential PET-MAD proposed structures, from a basin-hopping search of the registry and the outermost atoms' places, at one orientation of the electrode. Where it found several low ones, they were ranked by three DFT steps each, in a film of 6 cation planes whose middle was held as in the bulk. The whole stack's atoms and its third cell vector were then relaxed in r²SCAN+rVV10, with PET-MAD proposing the steps. Every other method is a single point on that structure. A barrier is the distance from the Fermi level to the film's band edge, extrapolated to its outermost cations along the straight line of the electrostatic potential at its middle's atoms, whose slope is the field. In a polar (001) fluorite that line is fitted with a tail from each face, which falls to 31% a plane, so its field is the one that the middle would have without the faces' distortions. r²SCAN+rVV10's edges are those of a crystal that repeats the film's middle, on a Γ-centred mesh and without spin–orbit coupling. Each other method's edges are those, moved by its difference from r²SCAN+rVV10 in the bulk. r²SCAN+rVV10, PBEsol, LDA and RPBE, whose gaps are too small, are each self-consistent in the whole stack, as is TASK, whose gap is wider. The values with HSE06's edges keep r²SCAN+rVV10's potential and Fermi level in the stack. The polarisation is the Berry phase of the crystal that repeats the middle, and the displacement field adds the electrons' response to the film's field, by PBEsol's optical permittivity. A layer's offset is null where it lacks a fifth or more of the bulk's anions. A contact is a pair within 1.2 times the sum of its covalent radii, and isn't a bond where anions lie between two metals.", "known_errors": "These ideal interfaces miss our marks against measured ones, which are rough, oxidised and full of defects. Our 52 barriers with HSE06's edges are a mean of 0.6 eV (28%) off, counting three that we couldn't calculate as wholly wrong, and their changes between electrodes 0.47 eV (94%), with 71% of signs right. In GaN the Fermi level always came out too near the valence band, by up to 1.2 eV. In our own tests, HSE06 in the whole stack differed from its edges alone by a mean of 0.15 eV, and by up to 0.7 (25%). An electrode twice as thick moved two stacks' barriers by up to 0.07 eV (3%), and Quantum ESPRESSO matched VASP's PBEsol barriers to a mean of 0.01 eV (under 1%). The barriers' changes on switching also miss our mark. Eight are a mean of 0.7 eV (130%) from measured ones, which is worse than guessing no change. SrRuO₃'s screening length on BaTiO₃ is 2.1 and 3.4 times two measured ones. An electrode twice as thick moved two stacks' changes by 0.05 eV (14 and 10%). Faces of nearly the same energy can have very different barriers, and the search can miss a lower one. Between HfO₂, Hf₀.₅Zr₀.₅O₂ and ZrO₂ on one electrode, beyond the usual shift between those films, 30% of the barriers differed by over 0.25 eV (14% of their mean), and the worst by 2.5 eV, which can reverse the change on switching. So such a difference may come from the face that was found, and not from the film or electrode.", "numerical_checks": "The relaxation took 8 DFT points, and left a largest force of 0.015 eV/Å. With the faces' tails fitted, r²SCAN+rVV10's voltage across the film, as the top's barrier less the bottom's, is 0.34 V, where a plain line gives 0.01. A single point with spin ended with no moment over 0.05 µB. A finer k-mesh moves PBEsol's barriers by up to 0.009 eV (0.2% of its gap), and the voltage across the film from 0.356 to 0.361 V (by 1%).", "the_film's_bulk": {"lattice": "stress-free", "atoms_in_its_cell": 12, "that_cell's_r²SCAN+rVV10_edges_A": [5.269, 5.059, 5.081], "angles_deg": [90.0, 90.0, 90.0], "gaps_eV": {"r²SCAN+rVV10": 4.39, "PBEsol": 3.83, "LDA": 3.79, "RPBE": 3.93, "TASK": 5.1, "HSE06": 5.53}, "the_polar_phase's_r²SCAN+rVV10_polarisation_across_the_film_uC_per_cm2": 54.3, "its_PBEsol_optical_permittivity": 5.43}, "the_electrodes": {"crystal": "rock-salt TaC", "face": "C-ended TaC(111)", "r²SCAN+rVV10_bulk_a_b_c_A": [4.454, 4.454, 4.454], "principal_strains_to_fit_the_film_percent": [-3.4, -3.6], "atomic_planes": 7, "atoms_in_its_first_plane": {"C": 10}}, "polarised_upwards": {"outcome": "It stays polar, with 111% of the bulk's polarisation across its middle.", "between_the_outermost_cation_planes_A": 17.62, "r²SCAN+rVV10_in_the_middle": {"upward_polarisation_of_its_structure_at_no_field_uC_per_cm2": 60.1, "upward_displacement_field_uC_per_cm2": 61.0, "strain_across_the_film_percent": -0.8}, "r²SCAN+rVV10_cation_planes_from_the_bottom": {"height_A": [0.0, 2.52, 5.07, 7.61, 10.13, 12.63, 15.12, 17.62], "cations'_offset_above_their_layer's_anions_A": [null, 0.29, 0.32, 0.32, 0.33, 0.33, 0.32, null], "that_offset_in_the_bulk_A": [0.29, 0.29, 0.29, 0.29, 0.29, 0.29, 0.29, 0.29], "states_at_the_Fermi_level_per_eV_and_cation": [0.034, 0.0014, 8.8e-05, 7.9e-06, 1.3e-05, 0.0002, 0.0023, 0.038], "nearest_phase_of_each_pair_of_neighbouring_layers": ["polar upwards", "polar upwards", "polar upwards", "polar upwards", "polar upwards", "polar upwards", "polar upwards, but distorted"], "cations'_mean_Bader_charge_e": [2.59, 2.68, 2.68, 2.68, 2.68, 2.68, 2.67, 2.51]}, "r²SCAN+rVV10_structure": {"formula": "O96Zr48C40Ta30", "cell_A": [[5.269, 0.0, 0.0], [0.0, 15.177, 0.0], [-0.409, 6.948, 29.655]], "only_these_atoms_are_printed": "those from 0.7 Å inside the outermost cations' planes to 3.7 Å outside"}}, "notes_on_the_results": {"doubts": ["In this stack, the bottom electrode's plane 1, counted from the film, rearranged, with atoms 1.2 Å (rms) from its crystal's sites.", "In this stack, the top electrode's plane 1, counted from the film, rearranged, with atoms 0.7 Å (rms) from its crystal's sites."]}, "run_times": ["r²SCAN+rVV10 relaxation of the film's bulk crystal in VASP (12 atoms): 608 s on 32 vCPUs (AMD EPYC).", "r²SCAN+rVV10, PBEsol, LDA, RPBE, TASK band edges of the film's bulk crystal in VASP (12 atoms): 92 s on 32 vCPUs (AMD EPYC).", "HSE06 band edges of the film's bulk crystal in VASP (12 atoms): 2,387 s on 32 vCPUs (AMD EPYC).", "r²SCAN+rVV10 Berry phases and PBEsol optical permittivity of the film's bulk crystal in VASP (12 atoms): 736 s on 32 vCPUs (AMD EPYC).", "r²SCAN+rVV10 relaxation of an electrode's bulk crystal in VASP (8 atoms): 668 s on 16 vCPUs (AMD EPYC).", "search for an interface's structure with the learned potential PET-MAD, 2 runs (142 atoms): 633 to 987 s each on 32 vCPUs (AMD EPYC).", "first relaxation of a capacitor with the learned potential PET-MAD, 8 runs (178 to 214 atoms): 17 to 22 s each on 8 vCPUs (AMD EPYC, Intel Xeon).", "r²SCAN+rVV10 relaxation of a capacitor in VASP, with steps from PET-MAD, 8 runs (178 to 214 atoms): 1,783 to 5,590 s each on 32 vCPUs (AMD EPYC, Intel Xeon).", "r²SCAN+rVV10 single point of a capacitor in VASP, with Bader charges by critic2 (214 atoms): 2,146 s on 32 vCPUs (AMD EPYC).", "PBEsol, LDA, RPBE single points of a capacitor in VASP (214 atoms): 2,205 s on 32 vCPUs (AMD EPYC).", "PBEsol single point of a capacitor in VASP (214 atoms): 1,823 s on 32 vCPUs (Intel Xeon).", "r²SCAN+rVV10 single point of a capacitor with spin in VASP (214 atoms): 3,738 s on 32 vCPUs (AMD EPYC).", "TASK single point of a capacitor in VASP (214 atoms): 1,558 s on 32 vCPUs (AMD EPYC).", "r²SCAN+rVV10 band edges and Berry phase of a crystal that repeats the film's middle in VASP (12 atoms): 88 s on 32 vCPUs (AMD EPYC)."]}